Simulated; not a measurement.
{"formula": "V4ZnC2Sb", "space_group": "P-6m2", "property": "magnetocrystalline anisotropy and orbital moments", "method": {"name": "r²SCAN with spin–orbit coupling, in the projected form, by second variation, summed by tetrahedra, without the spins' canting", "program": "dft", "known_error": "On 20 ferromagnetic metals in our tests, given their measured structures and orders, it had the measured easy direction for 16 and the anisotropy constant within a factor of two for 10, but another order can reverse its sign. r²SCAN has no unique form for spins that can tilt. On 60 random magnets with small cells, in the DFT code but with smearing, older PAW data and coarser k-meshes, the spin–orbit part in its multicollinear form, which we trust less, differed from the projected form's by a median of 21%, and had the other sign for 6."}, "notes": ["The anisotropy is for 0 K, and includes the dipolar energy. We haven't tested the orbital moments against measurements.", "The remaining notes are on the crystal's structure and ground state.", "r²SCAN can give a metal moments that are too large, or that the real one lacks, and can choose the wrong order."], "values": {"anisotropy_constant_MJ_per_m3": 0.0011, "anisotropy_energy_meV_per_magnetic_atom": 0.0002, "hard_axis": "[120]", "direction_is_clear_of_the_k_point_error": false, "orbital_moments_μB": {"spins along c": {"V1": -0.009, "V2": -0.004}, "spins along a": {"V1": -0.007, "V2": -0.006}}}, "structure": {"cell": {"a": 3.045, "c": 12.72}, "sites": [["V", "2g", 0, 0, 0.3291], ["V", "2h", "1/3", "2/3", 0.166], ["Zn", "1a", 0, 0, 0], ["C", "2i", "2/3", "1/3", 0.2452], ["Sb", "1d", "1/3", "2/3", 0.5]], "relaxed_in": "r²SCAN", "starting_structure": "a calculated one from the Open Quantum Materials Database"}, "ground_state": {"method": "r²SCAN", "program": "dft", "energy_above_hull_meV_per_atom": 123, "magnetic_order": "antiferromagnetic", "kind_of_order_is_decided_in_this_method": false}, "notes_on_the_results": {"notes": ["In the calculated order, spins are opposed in 1/3 of the V1–V2 pairs at 2.72 Å and in 2/3 of the V1–V1 pairs at 3.05 Å. An element's sites are numbered as they come in the structure. The real crystal's pattern can be another.", "Spin–orbit coupling is added to the collinear state by second variation. In r²SCAN the spin moments within atomic spheres are V1 ±0.67, V2 ±0.40 μB.", "The easiest direction comes out as c. Spins along a cost 0.0002 meV per magnetic atom more, and along [120], the hardest, 0.0161. The barrier between the first two is K = 0.0011 MJ/m³, to within about 0.0256 from the k-points and how they are summed. K is too near its error, so which direction is easier isn't settled. The order has less symmetry than the crystal, and this is for the domain whose spins are reversed by the shortest step along [110] and kept by that along a.", "In meV per magnetic atom, the energy along a less that along c is made of +0.0060 from spin–orbit coupling in second variation with smearing, −0.0049 from removing the smearing and −0.0009 from the dipolar fields between the atoms (without a sample's shape). Half the change in each element's spin–orbit energy is V +0.0060, Zn −0.0015, C +0.0000, Sb +0.0021. That splits what two elements cause together equally between them, and would add up to the first part if second order were exact. The shares leave out what removing the smearing adds, so they are at best a rough guide to which element causes the anisotropy.", "Orbital moments are means over a site's atoms, projected on orthogonalised (Löwdin) atomic orbitals, in second variation, and positive where parallel to the atom's spin.", "The dipolar part is summed over the spin density of the run without spin–orbit coupling. It leaves out each atom's field on itself, taking an atom to be all the points that lie nearest to it. With touching spheres as the atoms, it would be +0.0002 meV per magnetic atom, in place of −0.0009.", "In its projected form, r²SCAN sees the spin density only along the direction that is being tested, so a tilt of the spins away from that direction has no exchange field. Symmetry lets the spins cant when they lie along some of these directions. The projected form leaves out the energy of that canting, which can exceed the whole anisotropy, and reverse its sign.", "The finest k-mesh has 2,304 points. The directions' energies are summed on it by tetrahedra, which have no smearing but converge more slowly with the k-mesh. The density, the spin and orbital moments and the elements' shares have a Gaussian smearing of 0.1 eV. The PAW data and the cutoff, of 429 eV, are the defaults of the DFT code."]}, "run_times": {"this_property": ["r²SCAN single point (16 atoms, 288 k-points, spin-polarised): 56 s on 8 vCPUs (Intel Xeon).", "NumPy and SciPy, dipolar sum over the spin density: 7 s on 8 vCPUs (Intel Xeon).", "r²SCAN single point with force-theorem magnetic anisotropy, continued from the converged state (16 atoms, 288 k-points, 2,304-point k-mesh for the non-self-consistent bands, spin-polarised): 13 min on 8 vCPUs (Intel Xeon).", "Together these used 1.9 vCPU-hours."]}}